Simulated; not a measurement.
{"formula": "Li3MnNbO6", "space_group": "C2", "property": "band gap", "method": {"name": "HSE06, without phonons or spin–orbit coupling", "program": "dft", "known_error": "In our tests on 44 magnetic insulators of 3d metals, HSE06 missed the measured gap, mostly an edge of absorption, by 0.7 eV on average, and was usually too wide."}, "notes": ["The least direct gap is taken within one spin.", "HSE06's band edges were sought on its k-mesh, at points where the ground state's bands lie at or near their edges, and where its own levels pointed to a narrower gap. So a place that symmetry doesn't fix is usually taken from those bands, and is only rough.", "Excitations within a partly filled d shell can absorb light far below this gap.", "Coordinates of k are in the reciprocal axes of the conventional cell.", "The remaining notes are on the crystal's structure and ground state.", "r²SCAN+U can choose the wrong magnetic order, or give one to a crystal that really has none."], "caution": "The crystal's structure or ground state is in some doubt; see the notes after the results.", "structure": {"cell": {"a": 5.088, "b": 8.849, "c": 5.085, "beta": 109.7}, "sites": [["Li", "2a", 0, 0, 0], ["Li", "2a", 0, 0.3031, 0], ["Li", "2a", 0, 0.6846, 0], ["Mn", "2b", 0, 0.8219, 0.5], ["Nb", "2b", 0, 0.4879, 0.5], ["O", "4c", 0.2015, 0.6586, 0.7395], ["O", "4c", 0.2253, 0.8414, 0.268], ["O", "4c", 0.2417, 0.4602, 0.268]], "relaxed_in": "r²SCAN+U (U = 1.7 eV on Mn)", "starting_structure": "a calculated one from the Open Quantum Materials Database"}, "values": {"band_gap_eV": 3.77, "gap_type": "indirect", "valence_top_at": "zone-boundary point k = (0, 1, 0)", "conduction_bottom_at": "near k = (0.68, 0, −0.32)", "least_direct_gap_eV": 3.95, "least_direct_gap_at": "near k = (0.27, 1, −0.33)", "sizes_of_the_largest_moments_within_atomic_spheres_μB": {"Mn": 2.63}}, "ground_state": {"method": "r²SCAN+U", "program": "dft", "energy_above_hull_meV_per_atom": 54, "band_gap_eV": 2.59, "magnetic_order": "ferromagnetic", "kind_of_order_is_decided_in_this_method": false}, "notes_on_the_results": {"notes": ["Both edges belong to the majority spin.", "The remaining notes are on the crystal's structure and ground state.", "The magnetic order is undecided, since the lowest states are too close to rank with confidence.", "The gap depends on the order: in r²SCAN+U and on the same k-points, another state, with opposed spins and no net moment, has a gap that is 0.21 eV wider."]}, "run_times": {"this_property": ["HSE06 single point with band energies (11 atoms, 4×4×4 k-mesh, bands at 4 k-points, spin-polarised): 46 s on 16 vCPUs (Intel Xeon)."]}}